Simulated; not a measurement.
{"material": "amorphous As₁₆Se₇₈Te₆", "family": "selector and phase-change alloys", "design": {"base": "Se", "second": "As", "second_percent": 16, "third": "Te", "third_percent": 6, "fourth": null, "fourth_percent": 0}, "nominal_atomic_percent": {"As": 16.0, "Se": 78.0, "Te": 6.0}, "method": "One cell of this glass, which learned potentials quenched from the melt and DFT then relaxed. One cell's values scatter about the glass's. The melts were cooled under a load, which was chosen to bring six trial glasses near their measured densities. So fast a quench leaves more disorder than a real glass has, and the composition may really crystallise or unmix. VASP then calculated the cells in r²SCAN+rVV10 at one k-point, without spin. A cell counts as relaxed if no force is over 0.15 eV/Å. A learned potential proposes how the ions follow a strain or a field, and directions in which it slides are pinned. That can leave one cell's modulus a fifth too high. The moduli are Voigt's averages, an upper bound. Neighbours are counted within 0.4 Å of the sum of their covalent radii but not across four-membered rings, and their means are over the atoms. The mean bond length averages each kind of bond's median. The formation energy is from the elements' crystals and molecules, whose runs had their own cutoff and k-meshes, with no correction. The electrons' responses are plain r²SCAN's. The spectrum is of independent electrons on a finer mesh, with the empty bands raised by HSE06's shift. Tauc's line is fitted where α is 100,000 to 400,000 per cm. The index is at 1550 nm, from that spectrum alone. The index leaves out the defects' absorption, below the Tauc gap or under 0.25 eV in r²SCAN. A nearly gapless cell's index can be a fifth from the others'.", "check_against_measurements": {"summary": "Against measurements on chalcogenide films and glasses, this method's mean error, and its root-mean-square error in a change, were: density 3% low and 4% (32 cases, and 1 with no value); Young's modulus 14% low and 20% (32 cases); index 7% high and 11% (18 cases); dielectric constant κ 4% high and 24% (8 cases, and 2 with no value); Tauc gap 22% low and 29% (27 cases). Over amorphous materials of all sorts, they were 1% high and 2% for 50 bond lengths, and 1% high and 13% for 53 coordination numbers. Between like materials the Tauc gap did no better than predicting no change. There were too few cases to judge dielectric constant κ. No formation energy or thermal conductivity was compared.", "properties": {"density": {"bar": "met", "least_change_taken_as_resolved": "10%"}, "Young's modulus": {"bar": "missed, with an error in a change of 20%, against a bar of 13% and 44% for predicting no change", "least_change_taken_as_resolved": "22%"}, "refractive index": {"bar": "missed, with an error in a change of 11%, against a bar of 3.5% and 22% for predicting no change", "least_change_taken_as_resolved": "13%"}, "mean bond length": {"bar": "missed, with an error in a change of 2.7% among films, against a bar of 2% and 22% for predicting no change", "least_change_taken_as_resolved": "4%"}, "mean coordination number": {"bar": "missed, with an error in a change of 13% (15% among films), against a bar of 10% and 69% for predicting no change", "least_change_taken_as_resolved": "17%"}}, "failed": {"Tauc gap, between like materials": "an error in a change of 29%, against a bar of 9% and 24% for predicting no change"}}, "atoms_in_the_cell": {"As": 16, "Se": 78, "Te": 6}, "density_g_per_cm3": 4.37, "youngs_modulus_gpa": 10.927, "mean_coordination": 2.16, "mean_bond_length_angstrom": 2.414, "formation_energy_ev_per_atom": 0.044, "bulk_modulus_gpa": 10.485, "shear_modulus_gpa": 4.119, "failures": [], "structure_from_the_learned_potential": {"cubic_cell_side_angstrom": 14.469, "positions_angstrom": {"As": [[10.681, 5.973, 5.549], [1.944, 14.116, 2.78], [7.0, 0.848, 0.401], [9.455, 2.584, 7.741], [12.858, 14.344, 9.93], [8.48, 11.242, 12.633], [2.833, 7.936, 10.849], [3.648, 13.161, 12.239], [13.144, 8.919, 9.098], [0.407, 3.899, 0.976], [1.709, 11.684, 14.268], [10.637, 14.009, 0.787], [9.148, 8.906, 3.172], [12.866, 13.205, 6.4], [13.081, 3.079, 9.384], [11.786, 12.234, 12.082]], "Se": [[7.307, 1.736, 8.701], [13.105, 7.51, 11.097], [14.201, 6.074, 7.536], [1.045, 4.835, 9.113], [4.966, 4.736, 4.824], [8.144, 3.696, 5.994], [0.375, 1.747, 5.278], [10.301, 10.591, 11.15], [3.454, 7.935, 13.199], [3.938, 3.901, 14.173], [10.883, 8.055, 1.694], [9.238, 1.478, 1.098], [7.133, 12.928, 0.568], [10.838, 13.231, 5.108], [7.773, 7.919, 14.149], [6.997, 9.334, 12.463], [1.881, 10.765, 4.573], [2.696, 1.25, 10.36], [0.735, 11.969, 8.928], [14.224, 10.564, 10.503], [6.86, 7.724, 6.056], [10.789, 9.182, 14.131], [14.421, 1.005, 3.096], [8.459, 4.541, 12.814], [5.545, 13.964, 3.704], [5.504, 5.643, 14.284], [1.23, 13.249, 12.493], [8.751, 2.453, 4.042], [6.694, 11.062, 9.172], [10.216, 13.932, 12.895], [5.067, 9.159, 6.748], [1.981, 13.058, 4.986], [13.416, 5.742, 0.281], [7.738, 1.359, 10.985], [9.121, 4.46, 9.206], [11.59, 12.918, 8.385], [5.429, 10.879, 5.193], [12.309, 3.656, 7.239], [7.168, 8.931, 1.742], [8.441, 7.891, 7.777], [12.246, 7.665, 5.795], [4.38, 6.784, 3.757], [4.129, 1.255, 6.825], [13.534, 10.857, 6.055], [3.093, 4.648, 7.912], [9.098, 12.447, 1.8], [8.155, 11.56, 7.455], [8.897, 6.643, 3.946], [0.446, 12.676, 1.614], [4.176, 1.045, 12.206], [11.884, 12.281, 3.243], [12.211, 10.066, 4.232], [2.458, 5.093, 1.244], [4.917, 7.268, 9.865], [2.854, 10.878, 8.575], [3.947, 10.403, 3.44], [7.538, 4.623, 0.524], [6.721, 3.253, 11.884], [11.858, 4.612, 3.818], [3.464, 14.323, 8.629], [3.531, 10.263, 10.712], [3.956, 12.547, 0.093], [0.709, 8.192, 8.014], [11.185, 1.602, 10.07], [7.124, 12.477, 11.04], [2.371, 7.267, 4.84], [9.751, 9.753, 7.281], [1.107, 7.91, 13.718], [11.569, 3.091, 12.801], [4.594, 4.943, 9.657], [0.971, 2.843, 13.354], [5.689, 1.437, 2.372], [10.844, 6.986, 11.085], [3.463, 3.161, 4.065], [1.364, 3.851, 5.081], [14.431, 1.136, 8.628], [11.075, 2.446, 4.28], [11.278, 5.46, 9.148]], "Te": [[12.594, 11.058, 14.322], [6.292, 0.188, 6.037], [0.52, 6.656, 3.127], [11.347, 4.265, 0.599], [13.371, 1.35, 13.292], [0.856, 8.94, 1.527]]}}, "structure_relaxed_by_dft": {"cubic_cell_side_angstrom": 14.561, "positions_angstrom": {"As": [[10.742, 6.243, 5.361], [1.736, 0.023, 2.681], [6.535, 0.091, 0.772], [9.357, 2.939, 8.087], [13.375, 0.075, 10.079], [8.636, 10.901, 12.714], [2.592, 8.006, 10.641], [3.663, 13.018, 12.29], [13.265, 9.274, 8.726], [0.469, 3.814, 1.196], [1.465, 11.809, 14.357], [10.283, 13.971, 0.974], [9.25, 8.903, 2.754], [12.938, 13.719, 6.53], [13.298, 3.538, 9.287], [11.62, 12.782, 12.279]], "Se": [[7.001, 2.694, 8.964], [13.22, 7.96, 10.777], [13.918, 6.555, 6.809], [0.531, 5.266, 9.013], [5.133, 4.53, 4.954], [8.542, 4.121, 6.14], [0.406, 1.904, 5.486], [10.511, 10.991, 11.148], [3.119, 7.795, 12.968], [3.814, 3.877, 13.791], [11.256, 8.296, 1.522], [8.619, 1.07, 1.487], [7.05, 12.269, 0.923], [10.878, 13.707, 5.256], [8.299, 7.463, 13.849], [7.557, 8.83, 12.091], [2.11, 11.182, 4.347], [2.897, 1.246, 10.673], [0.959, 12.326, 8.832], [14.298, 10.874, 10.203], [7.104, 7.789, 6.025], [11.305, 9.325, 14.005], [14.238, 1.154, 3.378], [8.724, 3.852, 13.358], [6.291, 13.876, 4.41], [5.52, 5.46, 13.83], [1.254, 13.324, 12.498], [8.779, 2.48, 4.448], [6.665, 11.146, 9.406], [9.682, 13.945, 13.23], [5.223, 9.03, 6.731], [2.22, 13.449, 4.821], [13.319, 5.4, 0.235], [7.72, 1.15, 10.594], [9.278, 4.815, 9.525], [11.7, 13.619, 8.572], [5.536, 11.017, 5.472], [12.111, 3.697, 7.263], [7.406, 8.495, 1.223], [8.688, 8.205, 7.729], [12.589, 7.631, 4.869], [4.877, 6.496, 3.666], [4.025, 1.249, 7.04], [13.676, 11.387, 6.142], [2.577, 4.358, 8.201], [9.081, 12.181, 2.095], [8.069, 11.924, 7.722], [9.14, 6.612, 3.615], [0.338, 12.95, 1.65], [4.319, 0.787, 12.508], [11.957, 12.755, 3.396], [12.287, 10.621, 4.354], [2.507, 5.026, 0.959], [4.604, 6.906, 9.891], [2.846, 10.919, 8.318], [4.283, 10.741, 3.519], [7.201, 4.276, 0.49], [7.119, 2.168, 12.563], [11.998, 4.336, 3.832], [3.605, 14.412, 8.885], [3.57, 10.225, 10.426], [3.857, 12.208, 0.004], [0.642, 8.421, 7.463], [11.439, 1.361, 10.743], [7.095, 12.276, 11.441], [2.917, 7.394, 4.61], [9.747, 10.244, 7.331], [0.843, 7.954, 13.699], [12.181, 2.661, 12.574], [3.874, 4.676, 10.122], [0.984, 2.099, 14.108], [5.223, 0.568, 2.734], [10.927, 7.543, 10.716], [3.495, 3.103, 4.128], [1.45, 3.962, 5.09], [0.187, 1.59, 8.805], [11.108, 2.141, 4.344], [11.381, 5.821, 8.955]], "Te": [[12.606, 11.521, 14.427], [6.474, 0.935, 6.385], [0.95, 6.819, 3.095], [11.306, 4.325, 1.321], [13.233, 1.029, 14.249], [0.919, 9.047, 1.398]]}}, "run_times": ["melt and quench on a learned NEP in LAMMPS, and an anneal on PET-MAD-S 1.6, 6 runs (100 atoms): 822 to 1,142 s each on 4 vCPUs (AMD EPYC, Intel Xeon).", "r²SCAN+rVV10 relaxation in VASP, 6 runs (100 atoms): 973 to 2,792 s each on 16 vCPUs (AMD EPYC, Intel Xeon).", "r²SCAN response to a field in VASP (100 atoms): 1,213 s on 16 vCPUs (Intel Xeon).", "r²SCAN+rVV10 force constants in VASP (100 atoms): 662 s on 16 vCPUs (AMD EPYC).", "r²SCAN+rVV10 elastic constants in VASP, 5 runs (100 atoms): 999 to 1,402 s each on 16 vCPUs (AMD EPYC, Intel Xeon).", "HSE06 levels in VASP, 3 runs (100 atoms): 263 to 316 s each on 16 vCPUs (AMD EPYC, Intel Xeon).", "r²SCAN optical spectrum in VASP, 3 runs (100 atoms): 518 to 651 s each on 16 vCPUs (AMD EPYC).", "r²SCAN response to a field in VASP, with no result, 2 runs: 87 to 88 s each on 16 vCPUs (AMD EPYC, Intel Xeon)."]}